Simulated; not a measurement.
{"formula": "LaMnSi2", "space_group": "Pnma", "property": "relaxed structure and formation energy", "method": {"name": "r²SCAN", "program": "dft", "known_error": "On magnetic metals in our tests, it missed measured formation enthalpies by 0.08 eV per atom and volumes by 2% on average. Its competing phases and elements may have used any of our builds. Put on one zero, their energies agreed within 0.13 meV per atom in nine of ten, but about one magnetic run in fifty ended in another state."}, "notes": ["A learned potential took the relaxation's first steps, and DFT finished it. No distortion of lower symmetry was looked for, except any that an order of spins or orbitals brings, so the crystal may be unstable against one.", "The hull is built from a list of measured and predicted phases of these elements, in the same method. Most of those were relaxed by a learned potential and then loosely by DFT, which in a few left the potential's cell as it was.", "In our tests the cohesive energies of 22 transition metals missed by 0.4 eV per atom on average, and a compound carries its elements' errors in proportion.", "The states at the Fermi level are averaged over about 0.1 eV.", "A label such as Si1 counts that element's sites, in the structure's order.", "The formation energy is relative to double hcp La, antiferromagnetic δ-Mn (lower in r²SCAN than its usual form) and diamond Si.", "r²SCAN can give a metal moments that are too large, or that the real one lacks, and can choose the wrong order."], "values": {"formation_energy_eV_per_atom": -0.631, "energy_above_hull_meV_per_atom": 28, "cohesive_energy_eV_per_atom": 4.76, "band_gap_eV": 0.0, "states_at_fermi_level_per_eV_per_atom": 0.43, "unenhanced_sommerfeld_coefficient_mJ_per_K2_per_mol_of_atoms": 1.03, "density_g_per_cm3": 5.28, "volume_Å3_per_atom": 19.66, "magnetic_order": "antiferromagnetic", "kind_of_order_is_decided_in_this_method": true, "net_moment_μB_per_formula_unit": 0.0, "dimensions_of_bonding": 3, "is_polar": false, "nearest_neighbours_Å": {"Mn–Si": 2.44, "Si–Si": 2.46, "La–Si": 3.1}, "neighbours": {"La": "9 Si at 3.10 to 3.28 Å, 5 Mn (2 at 3.42, 2 at 3.58 and 1 at 3.65 Å) and 4 La (2 at 3.93 and 2 at 3.97 Å)", "Mn": "5 Si (1 at 2.44, 3 at 2.56 and 1 at 2.61 Å), 2 Mn at 2.95 Å and 5 La (2 at 3.42, 2 at 3.58 and 1 at 3.65 Å)", "Si1": "2 Si at 2.46 Å, 2 Mn at 2.56 and 2.61 Å and 5 La (4 at 3.14 and 1 at 3.28 Å)", "Si2": "3 Mn (1 at 2.44 and 2 at 2.56 Å), 2 Si at 2.46 Å and 4 La (2 at 3.10, 1 at 3.21 and 1 at 3.27 Å)"}, "lowest_mixture_of_other_formulas": [{"formula": "LaMn2Si2", "space_group": "I4/mmm", "share_of_atoms": 0.625, "formation_energy_eV_per_atom": -0.631, "structure_is_from": "the Materials Project"}, {"formula": "LaSi2", "space_group": "I4_1/amd", "share_of_atoms": 0.375, "formation_energy_eV_per_atom": -0.705, "structure_is_from": "the Materials Project"}], "energy_above_that_mixture_meV_per_atom": 28}, "measured": ["Measured on LaMnSi2 (Cmcm): net moment 0.45 μB/atom (extrapolated to infinite field, at 4.2 K, by magnetic measurements, on a polycrystal).", "Measured on LaMnSi2 (Cmcm): saturation moment per atom 0.45 μB (powder, 4.2 K, magnetisation extrapolated to infinite field).", "Measured on LaMnSi2 (Cmcm): volume 18.86 Å³/atom (293 K, diffraction)."], "structure": {"cell": {"a": 7.554, "b": 3.971, "c": 10.485}, "sites": [["La", "4c", 0.1365, 0.25, 0.1286], ["Mn", "4c", 0.4966, 0.25, 0.896], ["Si", "4c", 0.1759, 0.25, 0.8167], ["Si", "4c", 0.2119, 0.25, 0.4299]], "relaxed_in": "r²SCAN", "before_relaxation": {"source": "a calculated one from the Alexandria database", "space_group": "Pnma", "cell": {"a": 7.413, "b": 3.958, "c": 10.322}, "sites": [["La", "4c", 0.1366, 0.25, 0.1277], ["Mn", "4c", 0.4955, 0.25, 0.8939], ["Si", "4c", 0.1746, 0.25, 0.8137], ["Si", "4c", 0.2002, 0.25, 0.4294]]}}, "notes_on_the_results": {"notes": ["Another structure of this formula, a measured one (COD 1518117) in space group Cmcm, lies 26 meV per atom below the crystal. That structure has a formation energy of −0.658 eV per atom and 19.6 Å³ per atom, and is listed with 8 atoms in its primitive cell. On its own mesh of k-points, that structure's gap is zero in r²SCAN."]}, "run_times": {"relaxation_and_ground_state": ["The learned potential PET-OMat, first guess at the structure, which DFT may not use (16 atoms): 8 s on 4 vCPUs (AMD EPYC).", "r²SCAN single point (16 atoms, 36 k-points, spin-polarised): 21 s on 4 vCPUs (Intel Xeon).", "r²SCAN single point, 14 runs (spin-polarised): from 14 s (16 atoms, 144 k-points, light settings) to 42 s (32 atoms, 80 k-points, light settings) on 16 vCPUs (Intel Xeon), summing to 6.2 min.", "r²SCAN relaxation, 2 runs (16 atoms, 120 k-points, spin-polarised): 53 s (7 steps) and 60 s (6 steps) on 16 vCPUs (Intel Xeon).", "r²SCAN single point with band energies (16 atoms, 300 k-points, bands at 234 k-points, spin-polarised): 60 s on 16 vCPUs (Intel Xeon).", "Together these used 2.5 vCPU-hours."]}}